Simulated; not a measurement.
{"series": "surface segregation, as the strain changes (dopant: Sn; crystal: Si; face: (001)-2×1; cover: none)", "what_changes": "the strain", "about": "These values are gathered from the members' own records, and the series may have further members that aren't given here. A pair of members is compared in the methods that have both. The methods disagree on it if two put it in opposite orders, each by more than any stated margin, and it's otherwise too close to tell if one is within that margin. Signs are counted likewise. A percentage is null where the mean size is within the margin. Agreement between methods doesn't show that they're right.", "quantities": [{"quantity": "the segregation energy from a deep layer to the lowest site in the outermost layer of the atoms that it replaces, with any cover left in place, in eV", "methods_and_checks": ["Plane-wave PAW DFT on slabs in the DFT code, with no zero-point terms. The structures were relaxed with r²SCAN+rVV10, and any other method is a single point on those. This sort of step missed our check against measurements. Against 6 measured segregation enthalpies on Si(001) and Ge(001), r²SCAN+rVV10 was off by 0.29 eV on average (53% of their mean size), and too low in 4. On the same structures the error was 0.30 eV (53%) in HSE06-D3(BJ), 0.26 eV (47%) in rev-vdW-DF2, 0.28 eV (51%) in RPBE. Of 9 differences over 0.3 eV between those cases, r²SCAN+rVV10 had the right sign in 8, and was off by 0.39 eV (72%) on average. The references are all one laboratory's, from growth that may not have reached equilibrium, and no compound was checked. RPBE has no dispersion term, so can put a state that dispersion binds, as it does a large adsorbed molecule, far too high. The methods' agreement is therefore also counted without it. "], "members": [{"member": "strained by −3.0% in its plane", "r²SCAN+rVV10": -1.16, "HSE06-D3(BJ)": -1.1, "rev-vdW-DF2": -1.25, "RPBE": -1.28}, {"member": "strained by −1.5% in its plane", "r²SCAN+rVV10": -1.07, "HSE06-D3(BJ)": -1.0, "rev-vdW-DF2": -1.16, "RPBE": -1.19}, {"member": "none", "r²SCAN+rVV10": -0.99, "HSE06-D3(BJ)": -0.91, "rev-vdW-DF2": -1.08, "RPBE": -1.1}, {"member": "strained by +1.5% in its plane", "r²SCAN+rVV10": -0.9, "HSE06-D3(BJ)": -0.83, "rev-vdW-DF2": -1.0, "RPBE": -1.02}, {"member": "strained by +3.0% in its plane", "r²SCAN+rVV10": -0.8, "HSE06-D3(BJ)": -0.74, "rev-vdW-DF2": -0.92, "RPBE": -0.96}], "agreement": {"margin": 0.03, "all methods but RPBE": {"on_each_member's_sign": {"agree": 5, "disagree": 0}, "on_each_pair's_order": {"agree": 10, "disagree": 0}}, "all methods": {"on_each_member's_sign": {"agree": 5, "disagree": 0}, "on_each_pair's_order": {"agree": 10, "disagree": 0}}, "HSE06-D3(BJ) against r²SCAN+rVV10": {"on_each_member's_sign": {"agree": 5, "disagree": 0}, "on_each_pair's_order": {"agree": 10, "disagree": 0}, "mean_difference": 0.068, "mean_absolute_difference_as_percent_of_the_mean_size": 6.9, "mean_absolute_difference_in_changes_between_members_as_percent_of_their_mean_size": 5.6}, "rev-vdW-DF2 against r²SCAN+rVV10": {"on_each_member's_sign": {"agree": 5, "disagree": 0}, "on_each_pair's_order": {"agree": 10, "disagree": 0}, "mean_difference": -0.098, "mean_absolute_difference_as_percent_of_the_mean_size": 10.0, "mean_absolute_difference_in_changes_between_members_as_percent_of_their_mean_size": 7.9}, "RPBE against r²SCAN+rVV10": {"on_each_member's_sign": {"agree": 5, "disagree": 0}, "on_each_pair's_order": {"agree": 10, "disagree": 0}, "mean_difference": -0.126, "mean_absolute_difference_as_percent_of_the_mean_size": 12.8, "mean_absolute_difference_in_changes_between_members_as_percent_of_their_mean_size": 11.2}}}, {"quantity": "the segregation energy from a deep layer to the lowest site in the second outermost layer of the atoms that it replaces, with any cover left in place, in eV", "methods_and_checks": ["Plane-wave PAW DFT on slabs in the DFT code, with no zero-point terms. The structures were relaxed with r²SCAN+rVV10, and any other method is a single point on those. This sort of step missed our check against measurements. Against 6 measured segregation enthalpies on Si(001) and Ge(001), r²SCAN+rVV10 was off by 0.29 eV on average (53% of their mean size), and too low in 4. On the same structures the error was 0.30 eV (53%) in HSE06-D3(BJ), 0.26 eV (47%) in rev-vdW-DF2, 0.28 eV (51%) in RPBE. Of 9 differences over 0.3 eV between those cases, r²SCAN+rVV10 had the right sign in 8, and was off by 0.39 eV (72%) on average. The references are all one laboratory's, from growth that may not have reached equilibrium, and no compound was checked. RPBE has no dispersion term, so can put a state that dispersion binds, as it does a large adsorbed molecule, far too high. The methods' agreement is therefore also counted without it. "], "members": [{"member": "strained by −3.0% in its plane", "r²SCAN+rVV10": -0.35, "HSE06-D3(BJ)": -0.27, "rev-vdW-DF2": -0.4, "RPBE": -0.4}, {"member": "strained by −1.5% in its plane", "r²SCAN+rVV10": -0.31, "HSE06-D3(BJ)": -0.26, "rev-vdW-DF2": -0.36, "RPBE": -0.36}, {"member": "none", "r²SCAN+rVV10": -0.3, "HSE06-D3(BJ)": -0.26, "rev-vdW-DF2": -0.34, "RPBE": -0.34}, {"member": "strained by +1.5% in its plane", "r²SCAN+rVV10": -0.29, "HSE06-D3(BJ)": -0.25, "rev-vdW-DF2": -0.33, "RPBE": -0.32}, {"member": "strained by +3.0% in its plane", "r²SCAN+rVV10": -0.26, "HSE06-D3(BJ)": -0.24, "rev-vdW-DF2": -0.32, "RPBE": -0.33}], "agreement": {"margin": 0.03, "all methods but RPBE": {"on_each_member's_sign": {"agree": 5, "disagree": 0}, "on_each_pair's_order": {"agree": 0, "disagree": 0, "too_close_to_tell": 10}}, "all methods": {"on_each_member's_sign": {"agree": 5, "disagree": 0}, "on_each_pair's_order": {"agree": 0, "disagree": 0, "too_close_to_tell": 10}}, "HSE06-D3(BJ) against r²SCAN+rVV10": {"on_each_member's_sign": {"agree": 5, "disagree": 0}, "on_each_pair's_order": {"agree": 0, "disagree": 0, "too_close_to_tell": 10}, "mean_difference": 0.046, "mean_absolute_difference_as_percent_of_the_mean_size": 15.2, "mean_absolute_difference_in_changes_between_members_as_percent_of_their_mean_size": 65.0}, "rev-vdW-DF2 against r²SCAN+rVV10": {"on_each_member's_sign": {"agree": 5, "disagree": 0}, "on_each_pair's_order": {"agree": 5, "disagree": 0, "too_close_to_tell": 5}, "mean_difference": -0.048, "mean_absolute_difference_as_percent_of_the_mean_size": 15.9, "mean_absolute_difference_in_changes_between_members_as_percent_of_their_mean_size": 25.0}, "RPBE against r²SCAN+rVV10": {"on_each_member's_sign": {"agree": 5, "disagree": 0}, "on_each_pair's_order": {"agree": 4, "disagree": 0, "too_close_to_tell": 6}, "mean_difference": -0.048, "mean_absolute_difference_as_percent_of_the_mean_size": 15.9, "mean_absolute_difference_in_changes_between_members_as_percent_of_their_mean_size": 45.0}}}]}